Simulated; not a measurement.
{"formula": "YFe2", "space_group": "I4_1/amd", "property": "orbital make-up of the electronic states", "method": {"name": "r²SCAN, with Löwdin's projections of the states", "program": "our DFT code", "known_error": "In our tests on 61 crystals, our DFT code and VASP agreed within 0.05 eV on a centre and 1 point on a share nine times in ten, but another choice of orbitals often changes a share by 10 to 60% of itself, and typically moves a centre by 0.1 eV, or by 0.3 for an early metal's d and 0.7 for a metal's p."}, "notes": ["Our DFT code projects the states on free atoms' orbitals, made orthogonal by Löwdin's method, and our own script averages over energy, so counts and shares are approximate.", "A shell's centre is the mean energy of the middle 80% of its filled states, over all its element's atoms, and its marks are the means around their 10% and 90% points. Its count includes its share of the bonds, so a formally empty shell has one too.", "Energies are from the Fermi level, and states are counted down to −12 eV, or −17 for Y 4d. A shell may have gaps between its marks, so its centre is a mean and needn't be a level. Weight in a distant band can pull a mark far out, and the centre too.", "Densities of states are of both spins, and are converged to about 5%, except beside narrow peaks and in dips. Those at the Fermi level are averaged over about 0.1 eV, so beside a steep edge they take in its tail.", "The rest of the states lies in shells that aren't named, such as most elements' outer s, or in no orbital, as between the atoms. Most metals' empty p shells aren't projected on, so their neighbours' counts and shares take in part of that weight.", "The d shell of Y is wide enough to take in part of the neighbours' states, so its weight in the filled states and at the Fermi level can be too high.", "The remaining notes are on the crystal's structure and ground state.", "r²SCAN puts the magnetic metals Cr, Fe and Co too low in energy beside many of their compounds, so one that has been made can seem unstable, most of all where that element is among its competing phases.", "r²SCAN can give a metal moments that are too large, or that the real one lacks, and can choose the wrong order."], "structure": {"origin_choice": 2, "cell": {"a": 5.268, "c": 7.183}, "sites": [["Y", "4a", 0, 0.75, 0.125], ["Fe", "8d", 0, 0, 0.5]], "relaxed_in": "r²SCAN", "starting_structure": "a calculated one from the Materials Project"}, "values": {"filled_shells": {"Y 4d": {"electrons_per_atom": 2.4, "centre_eV": -1.73, "lower_mark_eV": -3.9, "upper_mark_eV": -0.3}, "Fe 3d": {"electrons_per_atom": 6.8, "centre_eV": -2.05, "lower_mark_eV": -3.5, "upper_mark_eV": -0.4}}, "states_at_the_fermi_level_per_eV_per_atom": 0.74, "mean_states_per_eV_per_atom_in_ranges_from_the_fermi_level": {"−1.5 to 0 eV": 1.4, "−0.3 to 0 eV": 1.43, "0 to 0.3 eV": 0.51, "0 to 1.5 eV": 0.65}, "shares_at_the_fermi_level_percent": {"Fe 3d": 56, "Y 4d": 23, "the rest": 21}, "states_at_the_fermi_level_per_eV_per_atom_of_its_element": {"Y 4d": 0.51, "Fe 3d": 0.62}}, "ground_state": {"method": "r²SCAN", "program": "our DFT code", "energy_above_hull_meV_per_atom": 55, "magnetic_order": "ferrimagnetic"}, "notes_on_the_results": {"notes": ["Within 1.5 eV of the Fermi level the density of states, per eV and atom and averaged over about 0.1 eV, is highest (2.24) at −0.60 eV. It stays above half of that from −0.97 to −0.08 eV. Within 1.5 eV of the Fermi level it is lowest (0.32) at +0.30 eV.", "The remaining notes are on the crystal's structure and ground state.", "The crystal's relaxation began in space group I-4 with 30 atoms in the primitive cell, and ended within 0.03 Å of the higher symmetry of space group I4_1/amd."]}, "run_times": {"this_property": ["Our DFT code, r²SCAN single point with density of states (30 atoms, 6×6×6 k-mesh, 11×11×11 k-mesh for the density of states, spin-polarised): 8.0 min on 16 vCPUs (AMD EPYC)."]}}